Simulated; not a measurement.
{"formula": "Cs2AsBrCl6", "space_group": "Fm-3m", "property": "spin–orbit splittings at the band edges", "method": {"name": "r²SCAN with spin–orbit coupling", "program": "dft", "known_error": "In our tests on 11 semiconductors with no atom heavier than tellurium, r²SCAN's split-off energies were typically 5% under the measured ones (in Carrier and Wei, arXiv:cond-mat/0403409), while its gaps are usually too narrow, and its spin splittings have had only one test against measurement (Sakano et al., arXiv:1205.3005)."}, "notes": ["The bands, and so the gap, were made self-consistent with spin–orbit coupling, with no atom moved.", "The crystal has an inversion, which with time reversal keeps every level twofold, so no band's spins are split."], "caution": "The crystal's structure or ground state is in some doubt; see the notes after the results.", "values": {"r²SCAN_gap_without_the_coupling_eV": 0.23, "r²SCAN_gap_with_the_coupling_eV": 0.13, "valence_top_at": "L", "conduction_bottom_at": "Γ", "valence_spin_splitting_meV": 0, "valence_spin_splitting_coefficient_α_eV_Å": 0, "conduction_spin_splitting_meV": 0, "conduction_spin_splitting_coefficient_α_eV_Å": 0}, "structure": {"cell": {"a": 10.729}, "sites": [["Cs", "8c", 0.25, 0.25, 0.25], ["As", "4a", 0, 0, 0], ["Br", "4b", 0.5, 0.5, 0.5], ["Cl", "24e", 0.2169, 0, 0]], "relaxed_in": "r²SCAN+rVV10", "starting_structure": "a calculated one from the Materials Project"}, "ground_state": {"method": "r²SCAN+rVV10", "program": "dft", "energy_above_hull_meV_per_atom": 71, "magnetic_order": "none"}, "notes_on_the_results": {"notes": ["Without the coupling, neither edge is a threefold level that lies clear of the other bands, so no split-off energy is given.", "The remaining notes are on the crystal's structure and ground state.", "In r²SCAN+rVV10, a gap as narrow as this crystal's is often half the real one, or less."]}, "run_times": {"this_property": ["r²SCAN single point, 2 runs (10 atoms): 7 s (3×3×3 k-mesh) and 7 s (5×5×5 k-mesh) on 4 vCPUs (Intel Xeon).", "r²SCAN single point with band energies, 2 runs (10 atoms, 4×4×4 k-mesh): 11 s (bands at 15 k-points) and 13 s (bands at 33 k-points) on 4 vCPUs (Intel Xeon).", "r²SCAN+SOC single point with band energies (10 atoms, 4×4×4 k-mesh, with a search for the band edges over many further k-points): 8 s on 16 vCPUs (Intel Xeon).", "Together these used 4.7 vCPU-minutes."]}}